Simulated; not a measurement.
{"formula": "La4Zr3O12", "space_group": "P1", "property": "point defect", "of": {"defect": "interstitial Zr"}, "method": {"name": "HSE06 supercell at one k-point, with the atoms held where r²SCAN left them after a search in PBEsol, and corrected for its size", "program": "VASP 6.6.1, with our DFT code for the band gap and the permittivities, and pydefect 0.10.1 for the correction"}, "notes": ["Charges from +4 to −2 were calculated, in a supercell of 57 atoms whose images lie 9.5 Å apart. There, at one mean-value k-point, away from Γ, VASP relaxed 20 defect structures with PBEsol, and then, with r²SCAN, the best at each charge that the defect held. A relaxation stops, often at its first step in the second functional, once it is predicted to gain under 4 meV more in the first or 8 meV in the second, and that gain is counted. One that runs out of steps may have up to 50 meV left. The size correction (after Kumagai and Oba) uses a static permittivity of 22 to 30 by axis.", "Where Zr has a partly filled d or f shell, its levels are less sure, since its structures and spins come from semilocal functionals, and a hybrid too can misplace such a shell. Much of the conduction-band bottom lies on La, whose 4f levels r²SCAN misplaces, so the defect's levels are less sure than usual.", "Each charge's spin was chosen at a k-point that splits degenerate levels, and in PBEsol unless another came close there, so a higher one may be the true one. Only its likeliest places were calculated, so a lower one may have been missed. Only the nearest neighbours are listed, so longer bonds may be left out.", "The remaining notes are on the crystal's structure and ground state.", "The gap in r²SCAN is typically 20 to 30% too narrow, by our tests."], "structure": {"cell": {"a": 6.622, "b": 6.635, "c": 6.638, "alpha": 98.03, "beta": 98.81, "gamma": 100.44}, "sites": [["La", "1a", 0, 0, 0], ["La", "1a", 0.0981, 0.2662, 0.5671], ["La", "1a", 0.4024, 0.788, 0.7201], ["La", "1a", 0.5629, 0.0938, 0.2636], ["Zr", "1a", 0.3245, 0.5352, 0.1561], ["Zr", "1a", 0.7177, 0.4068, 0.8758], ["Zr", "1a", 0.8445, 0.7008, 0.4631], ["O", "1a", 0.023, 0.3791, 0.9584], ["O", "1a", 0.1016, 0.9446, 0.6737], ["O", "1a", 0.1052, 0.5824, 0.4159], ["O", "1a", 0.275, 0.2513, 0.2676], ["O", "1a", 0.2855, 0.81, 0.0546], ["O", "1a", 0.3974, 0.4544, 0.8392], ["O", "1a", 0.5244, 0.7588, 0.4076], ["O", "1a", 0.6384, 0.0971, 0.9184], ["O", "1a", 0.663, 0.4872, 0.1846], ["O", "1a", 0.7522, 0.3183, 0.5696], ["O", "1a", 0.7701, 0.6994, 0.7692], ["O", "1a", 0.8801, 0.9529, 0.3097]], "relaxed_in": "r²SCAN", "starting_structure": "a guess, made by putting other elements into another crystal's structure, and relaxing or resizing it with learned potentials"}, "values": {"host_band_gap_eV": 5.47, "stable_charges": [4, 3, 2, 1, 0, -1, -2], "transition_levels": [{"charges": "+4/+3", "above_valence_band_eV": 3.71, "below_conduction_band_eV": 1.76}, {"charges": "+3/+2", "above_valence_band_eV": 4.04, "below_conduction_band_eV": 1.43}, {"charges": "+2/+1", "above_valence_band_eV": 4.14, "below_conduction_band_eV": 1.33}, {"charges": "+1/0", "above_valence_band_eV": 4.61, "below_conduction_band_eV": 0.86}, {"charges": "0/-1", "above_valence_band_eV": 4.79, "below_conduction_band_eV": 0.68}, {"charges": "-1/-2", "above_valence_band_eV": 4.92, "below_conduction_band_eV": 0.55}]}, "ground_state": {"method": "r²SCAN", "program": "our DFT code", "energy_above_hull_meV_per_atom": 65, "magnetic_order": "none"}, "notes_on_the_results": {"notes": ["VASP then ran HSE06 on seven of the defect's structures and on the perfect cell, with the atoms held. Those are the states that were stable in r²SCAN or might become so, with any other spin that lay lowest in PBEsol but that neither of the two could hold, and the hybrid hasn't tested any other charge. The valence-band top is the perfect cell's highest level, moved by r²SCAN's step from its k-point to the true top, and the gap of 5.5 eV is HSE06's by our DFT code.", "As the Fermi level rises through the gap, the defect's charge goes from +4 to +3, then +2, then +1, then 0, then −1, then −2. (+4/+3) lies 3.71 eV above the valence-band top and 1.76 eV below the conduction-band bottom. (+3/+2) lies 4.04 eV above the valence-band top and 1.43 eV below the conduction-band bottom. (+2/+1) lies 4.14 eV above the valence-band top and 1.33 eV below the conduction-band bottom. (+1/0) lies 4.61 eV above the valence-band top and 0.86 eV below the conduction-band bottom. (0/−1) lies 4.79 eV above the valence-band top and 0.68 eV below the conduction-band bottom. (−1/−2) lies 4.92 eV above the valence-band top and 0.55 eV below the conduction-band bottom.", "Counting from the valence-band top, the study from r²SCAN's energies, in the same gap, has (+4/+3) at 3.63 eV; (+3/+2) at 3.92 eV; (+2/+1) at 3.97 eV; (+1/0) at 4.48 eV; (0/−1) at 4.62 eV; (−1/−2) at 4.80 eV.", "At a charge of +4, it has 6 O at 2.01 to 2.22 Å. At a charge of +3, with one unpaired electron and 61% of the atoms' spin on one Zr, it has 6 O at 2.06 to 2.27 Å. At a charge of +2, with two unpaired electrons and 56% of the atoms' spin on one Zr, it has 6 O at 2.12 to 2.39 Å. At a charge of +1, with three unpaired electrons and 57% of the atoms' spin on one Zr, it has 6 O at 2.14 to 2.42 Å. At a charge of 0, with two unpaired electrons and 52% of the atoms' spin on one Zr, it has 6 O at 2.15 to 2.47 Å.", "The charges +2, 0 and −1 are stable by 0.09 eV at most, which is within this method's error, so they may not all be stable. In the study in r²SCAN, the last electron at a charge of −2 is bound hardly more deeply, if at all, than one that traps itself in the perfect crystal, which gains 0.66 eV with its self-interaction avoided. So it may belong or pass to the host, and that charge may not be stable. HSE06 often makes so wide a gap too narrow, by a few tenths of an eV or, in the widest, by over 2 eV, so levels may lie further from one edge or both than is given, and one just inside the true gap may be missed.", "The remaining notes are on the crystal's structure and ground state.", "Another structure of this formula, one built by analogy with a form of Y₄Zr₃O₁₂, in space group P-1, lies 24 meV per atom below the crystal."], "on_the_method": {"known_error": "This sort of defect wasn't checked systematically, but donors' levels deeper than 0.1 eV were 0.3 eV from measured ones on average, and anion vacancies' 0.5 eV."}}, "run_times": {"this_property": ["Our DFT code, r²SCAN single point (19 atoms, 36 k-points): 22 s on 4 vCPUs (AMD EPYC).", "Our DFT code, HSE06 single point with band energies (19 atoms, 3×3×3 k-mesh, bands at 6 k-points): 2.9 min on 16 vCPUs (AMD EPYC).", "Our DFT code, r²SCAN single point with band energies (19 atoms, 75 k-points, bands at 4 k-points): 12 s on 16 vCPUs (AMD EPYC).", "Our DFT code, r²SCAN DFPT Γ-point phonons, permittivity and Born charges with their ground state (19 atoms, 36 k-points, further k-points of its own for the field's response): 81 s on 16 vCPUs (AMD EPYC).", "pydefect, finite-size charge corrections, 30 runs: 2 to 5 s each on 4 vCPUs, summing to 80 s.", "Its runs, timed or not, include those on the perfect crystal, and the semilocal search for the defect's structures."]}}